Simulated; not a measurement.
{"formula": "Ag2PdO2", "space_group": "Immm", "property": "spin–orbit splittings at the band edges", "method": {"name": "r²SCAN with spin–orbit coupling", "program": "dft", "known_error": "In our tests on 11 semiconductors with no atom heavier than tellurium, r²SCAN's split-off energies were typically 5% under the measured ones (in Carrier and Wei, arXiv:cond-mat/0403409), while its gaps are usually too narrow, and its spin splittings have had only one test against measurement (Sakano et al., arXiv:1205.3005)."}, "notes": ["The bands, and so the gap, were made self-consistent with spin–orbit coupling, with no atom moved.", "The crystal has an inversion, which with time reversal keeps every level twofold, so no band's spins are split.", "Coordinates of k are in the reciprocal axes of the conventional cell.", "The remaining notes are on the crystal's structure and ground state.", "r²SCAN puts Cu's and Ag's filled d levels too high, so such a compound's gap is typically 0.8 to 1.5 eV too narrow, and can close."], "structure": {"cell": {"a": 3.01, "b": 4.554, "c": 9.938}, "sites": [["Ag", "4i", 0, 0, 0.3576], ["Pd", "2a", 0, 0, 0], ["O", "4j", 0.5, 0, 0.1392]], "relaxed_in": "r²SCAN", "starting_structure": "a measured one from the Crystallography Open Database"}, "values": {"r²SCAN_gap_without_the_coupling_eV": 0.26, "r²SCAN_gap_with_the_coupling_eV": 0.25, "valence_top_at": "zone-boundary point k = (0.5, 0.5, 0.5)", "conduction_bottom_at": "Γ", "valence_spin_splitting_meV": 0, "valence_spin_splitting_coefficient_α_eV_Å": 0, "conduction_spin_splitting_meV": 0, "conduction_spin_splitting_coefficient_α_eV_Å": 0}, "ground_state": {"method": "r²SCAN", "program": "dft", "energy_above_hull_meV_per_atom": 33, "magnetic_order": "none"}, "notes_on_the_results": {"notes": ["Without the coupling, neither edge is a threefold level that lies clear of the other bands, so no split-off energy is given."]}, "run_times": {"this_property": ["r²SCAN+SOC single point with band energies (5 atoms, 240 k-points, with a search for the band edges): 24 s on 16 vCPUs (AMD EPYC)."]}}